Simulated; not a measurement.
{"formula": "InBr3", "space_group": "C2/m", "property": "relaxed structure and ground state", "method": {"name": "LAK", "program": "VASP 6.6.1", "in_general": "The crystal is relaxed with density functional theory in VASP, a plane-wave PAW code, using LAK, a meta-GGA functional, with spin. DFT starts from a learned potential's guess (PET-MAD or PET-OMat) where that lies near the starting structure, and from the starting structure too where the guess goes far. A few collinear magnetic orders are tried wherever a moment survives, and the relaxation keeps the starting symmetry unless such an order lowers it. All this is at 0 K, for perfectly ordered crystals, without zero-point energy, spin–orbit coupling, a Hubbard U or long-range dispersion forces. VASP gives the energies, forces and stresses, and our own optimiser moves the atoms and the cell, with the stress corrected for the finite cutoff."}, "structure": {"cell": {"a": 6.877, "b": 11.877, "c": 6.767, "beta": 109.25}, "sites": [["In", "4g", 0, 0.1666, 0], ["Br", "4i", 0.2271, 0, 0.2473], ["Br", "8j", 0.2463, 0.1746, 0.7569]], "relaxed_in": "LAK", "starting_structure": "a measured one from the Crystallography Open Database", "before_relaxation": {"space_group": "C2/m", "cell": {"a": 6.646, "b": 11.641, "c": 6.633, "beta": 108.99}, "sites": [["In", "4g", 0, 0.1666, 0], ["Br", "4i", 0.2309, 0, 0.2462], ["Br", "8j", 0.2466, 0.1746, 0.7579]]}}, "values": {"volume_Å3_per_atom": 32.61, "density_g_per_cm3": 4.51, "formation_energy_eV_per_atom": -1.035, "band_gap_eV": 3.13, "least_direct_gap_eV": 3.21, "magnetic_order": "none"}, "measured": ["Measured at an unlisted temperature: a = 6.646 Å, b = 11.641 Å, c = 6.633 Å and β = 108.99° (Staffel and Meyer, Zeitschrift für anorganische und allgemeine Chemie 563, 27, 1988; COD 1539511). The relaxed volume is 7.5% larger. In the measured cell, the relaxed fractional coordinates put every atom within 0.03 Å of its measured place."], "notes_on_the_results": {"notes": ["Relaxed InBr₃: space group C2/m, 8 atoms in the primitive cell, 32.61 Å³ per atom, 4.51 g/cm³", "Neighbours: In has 6 Br (4 at 2.72 and 2 at 2.73 Å) [InBr₆ octahedron, angles 86 to 93°]. Br1 has 2 In at 2.73 Å (93° apart). Br2 has 2 In at 2.72 Å (94° apart). The shortest In–In distance is 3.96 Å.", "The strongest bonds, judged by their lengths, form layers, and the shortest contact between those is Br–Br at 3.93 Å.", "Formation energy: −1.035 eV per atom, from tetragonal In (space group I4/mmm) and solid Br₂ (space group Cmce).", "Magnetism: no moments survive from a start with parallel spins.", "Band gap (LAK): 3.13 eV, indirect, from the zone-boundary point k = (0, 1, 0) to Γ. The least direct gap is 3.21 eV, at Γ. Here k is in the reciprocal axes of the conventional cell."]}, "run_times": {"this_calculation": ["VASP, LAK single point (8 atoms, 3×3×3 k-mesh, spin-polarised, light settings): 4.8 min on 4 vCPUs (Intel Xeon).", "The learned potential PET-OMat, finite-difference Hessian to precondition DFT's relaxation, 2 runs (8 atoms): 8 to 11 s each on 4 vCPUs (AMD EPYC).", "VASP, LAK relaxation, 2 runs (8 atoms): 2.5 min (3×3×3 k-mesh, 4 steps) and 4.3 min (100 k-points, 3 steps) on 16 vCPUs (AMD EPYC).", "VASP, LAK single point with band energies (8 atoms, 36 k-points, bands at 79 k-points): 15 min on 4 vCPUs (Intel Xeon).", "Together these used 3.2 vCPU-hours."]}}